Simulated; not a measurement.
{"formula": "MnSbSe2I", "space_group": "C2/m", "property": "Mössbauer parameters", "of": {"nucleus": "121Sb"}, "method": {"name": "r²SCAN+rVV10", "program": "dft", "known_error": "In our tests its isomer shifts missed 16 measured ones by 0.5 mm/s on average, and its quadrupole couplings missed 83 measured ones of various elements, three of them Sb's, by 10% in the median."}, "notes": ["The parameters are for atoms at rest. Velocities are for the γ ray of 37.13 keV. The coupling is eQVzz, for the ground level's tabulated quadrupole moment Q of −543 mb (Stone, IAEA, INDC(NDS)-0833, 2021).", "The hyperfine field rests on the calculated magnetic order, leaves out its orbital and dipolar parts, and isn't given as a value. At Sb in Pd₂MnSb it was 15% too large (Phys. Rev. C 13, OSTI 7362589).", "The isomer shift is against InSb, from the density at the nucleus by a straight line that is fitted to the measured shifts of 16 sites. In our tests that line put InSb itself at +0.47 mm/s, and not at zero. How well it ranks similar crystals hasn't been tested.", "Spin–orbit coupling is left out, which can move the gradients at and beside Sb and I. In our tests it moved some heavy elements' by next to nothing, and Bi's in Bi₂Se₃ by over half.", "The gradients are those of the magnetic state, whose order, uneven filling of the orbitals or slight distortion can give a site a gradient or an asymmetry that the structure's symmetry forbids.", "The remaining notes are on the crystal's structure and ground state.", "Without a U, the gap in r²SCAN+rVV10 of a compound with moments on an open d shell can be several times too narrow.", "With spin–orbit coupling a gap in r²SCAN+rVV10 is usually too narrow, so it needn't be nearer the real one than the gap without.", "r²SCAN+rVV10 can choose the wrong magnetic order, or give one to a crystal that really has none."], "caution": "The crystal's structure or ground state is in some doubt; see the notes after the results.", "values": {"sites": {"Sb": {"isomer_shift_mm_per_s": -5.96, "quadrupole_coupling_mm_per_s": 8.19, "Vzz_1e21_V_per_m2": -18.7, "asymmetry": 0.04, "Vzz_axis": "at 23° to its shortest bond (to Se)", "contact_hyperfine_field_T": null}}}, "structure": {"cell": {"a": 13.299, "b": 4.03, "c": 10.064, "beta": 91.69}, "sites": [["Mn", "2a", 0, 0, 0], ["Mn", "2c", 0, 0, 0.5], ["Sb", "4i", 0.2938, 0, 0.1849], ["Se", "4i", 0.072, 0, 0.7581], ["Se", "4i", 0.3626, 0, 0.9445], ["I", "4i", 0.3642, 0, 0.5745]], "relaxed_in": "r²SCAN+rVV10", "starting_structure": "a measured one from the Crystallography Open Database"}, "ground_state": {"method": "r²SCAN+rVV10", "program": "dft", "energy_above_hull_meV_per_atom": 0, "magnetic_order": "antiferromagnetic"}, "notes_on_the_results": {"notes": ["At Sb the calculation gives a contact hyperfine field of size 0.4 T.", "By Löwdin's projections, Sb's valence shell holds 1.89 s and 2.49 p electrons, of which the p orbital along the axis of Vzz holds 0.92 electrons, and the two across it 0.78 each on average. These counts move charge from anions to cations, so they compare only between sites with like neighbours, and to about 0.03 electron. In our tests an imbalance of under 0.2 electron followed the gradient poorly. In a few test crystals an s electron was worth about −19 mm/s of shift, and a p electron +1.", "The remaining notes are on the crystal's structure and ground state.", "The ground state's band edges weren't searched for again with spin–orbit coupling, so its gap with that may be too wide."]}, "run_times": {"this_property": ["r²SCAN+rVV10 single point with electric field gradients (20 atoms, 96 k-points, spin-polarised): 78 s on 16 vCPUs (AMD EPYC).", "r²SCAN+rVV10 single point (20 atoms, 96 k-points, spin-polarised): 83 s on 16 vCPUs (AMD EPYC).", "Together these used 43 vCPU-minutes."]}}